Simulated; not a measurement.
{"formula": "Li2C5O5·2H2O", "space_group": "C2/c", "property": "electric field gradients and quadrupole couplings", "method": {"name": "r²SCAN+rVV10", "program": "dft", "known_error": "In our tests on 74 crystals, 83 quadrupole couplings of various elements lay typically 10% from the measured ones, and within 25% four times in five, though small ones can be far off."}, "notes": ["The gradients are for atoms at rest. Vzz is the tensor's principal value of largest size. A coupling is the size of eQVzz/h, for the isotope's tabulated quadrupole moment Q (Stone, IAEA, INDC(NDS)-0833, 2021). A site's number counts its element's sites in the structure's order.", "Our tests had no ²H. Where water or a CH₃, NH₃ or NH₄ group turns, a measured coupling is an average, and can be far smaller.", "The remaining notes are on the crystal's structure and ground state.", "The gap in r²SCAN+rVV10 is typically 20 to 30% too narrow, by our tests."], "caution": "Some of these results are doubtful; see the notes after them.", "values": {"sites": {"Li": {"Vzz_1e21_V_per_m2": 0.047, "asymmetry": 0.62, "Vzz_axis": "at 58° to its shortest bond (to O)", "isotope": "7Li", "quadrupole_coupling_size_MHz": 0.045, "highest_NQR_line_MHz": 0.024}, "H1": {"Vzz_1e21_V_per_m2": 3.67, "asymmetry": 0.09, "isotope": "2H", "quadrupole_coupling_size_MHz": 0.254, "highest_NQR_line_MHz": 0.196}, "H2": {"Vzz_1e21_V_per_m2": 3.03, "asymmetry": 0.11, "isotope": "2H", "quadrupole_coupling_size_MHz": 0.21, "highest_NQR_line_MHz": 0.163}, "C1": {"Vzz_1e21_V_per_m2": 3.58, "asymmetry": 0.62}, "C2": {"Vzz_1e21_V_per_m2": 3.91, "asymmetry": 0.44}, "C3": {"Vzz_1e21_V_per_m2": 3.7, "asymmetry": 0.47}, "O1": {"Vzz_1e21_V_per_m2": -14.2, "asymmetry": 0.42, "isotope": "17O", "quadrupole_coupling_size_MHz": 8.81, "highest_NQR_line_MHz": 2.56}, "O2": {"Vzz_1e21_V_per_m2": -15.5, "asymmetry": 0.11, "isotope": "17O", "quadrupole_coupling_size_MHz": 9.57, "highest_NQR_line_MHz": 2.86}, "O3": {"Vzz_1e21_V_per_m2": -14.3, "asymmetry": 0.26, "isotope": "17O", "quadrupole_coupling_size_MHz": 8.83, "highest_NQR_line_MHz": 2.61}, "O4": {"Vzz_1e21_V_per_m2": -12.3, "asymmetry": 0.87, "isotope": "17O", "quadrupole_coupling_size_MHz": 7.6, "highest_NQR_line_MHz": 2.05}}}, "structure": {"cell": {"a": 14.863, "b": 7.564, "c": 6.38, "beta": 105.79}, "sites": [["Li", "8f", 0.112, 0.0584, 0.3128], ["H", "8f", 0.1983, 0.1389, 0.6865], ["H", "8f", 0.2435, 0.0388, 0.1328], ["C", "4e", 0, 0.7395, 0.25], ["C", "8f", 0.0513, 0.441, 0.275], ["C", "8f", 0.0827, 0.374, 0.791], ["O", "4e", 0, 0.9056, 0.25], ["O", "8f", 0.1024, 0.3091, 0.2988], ["O", "8f", 0.1654, 0.3239, 0.8317], ["O", "8f", 0.1835, 0.0242, 0.6151]], "relaxed_in": "r²SCAN+rVV10", "starting_structure": "a measured one from the Crystallography Open Database"}, "ground_state": {"method": "r²SCAN+rVV10", "program": "dft", "energy_above_hull_meV_per_atom": 177, "magnetic_order": "none"}, "notes_on_the_results": {"notes": ["Where the asymmetry is near 1, Vzz's sign and axis say little."]}, "run_times": {"this_property": ["r²SCAN+rVV10 single point with electric field gradients (36 atoms, 120 k-points): 12 s on 16 vCPUs (AMD EPYC)."]}}